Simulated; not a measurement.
{"fragment": "H", "formula": "H", "covered_by": "H*, 15 in the cell, or 8.9 a nm²", "face": "Ru(10-15)", "about": "Part of a network of reactions for the thermal atomic layer deposition of Ru on itself. The slab was cut from the crystal at rev-vdW-DF2's lattice (a = 2.711, c = 4.276 Å), and is 7.2 Å thick, with its lowest 50% of atoms held. It has narrow (0001) terraces, between steps of both close-packed sorts. In rev-vdW-DF2's tests of this slab with Cl, CO and an adatom, a finer k-mesh than the energies' moved an energy of adsorption by up to 0.01 eV (0.6%), a wider cell (where the site was the same) by 0.01 eV (0.6%), and more held layers by 0.13 eV (7.0%), where the percentages are of those energies' mean size.", "method": "Plane-wave PAW DFT in our DFT code. rev-vdW-DF2 made the structures and vibrations, from starts that learned potentials proposed, and r²SCAN+rVV10, optB88-vdW and RPBE are single points on those structures. optB88-vdW is close kin to rev-vdW-DF2, so their agreement shows little. RPBE has no dispersion, so it binds large fragments too weakly, to the slab and to each other. A star marks what is adsorbed. Energies are electronic, with no zero-point energy unless they say so. PET-MAD ran with D3 dispersion. The slab is Ru100, with its lowest 50 atoms held, in a cell of 1.69 nm² by 22.5 Å, with a dipole correction. Its k-mesh is 2×2 shifted for structures and 2×2 shifted for energies, which are extrapolated from a Gaussian smearing of 0.2 eV. Each energy had a search for lower electronic states. rev-vdW-DF2's also tested for a magnet, and the other methods have spin only where it found one. In a bond or a structure the slab's atoms are marked (s) and the layer's (l), and z is from the slab's highest atom under the layer alone. Atoms count as bonded within 1.22 times the sum of their covalent radii plus 0.1 Å, and hollows of different stacking aren't told apart. Wavenumbers are with the slab held still, so by the reduced mass the stretch of a bond to one of its atoms is too low, by up to about half where that atom is much the lighter. The layer is held still too, so the stretch of a heavy atom's bond to one of its light atoms can be several times too low. The layer's copies are spectators, and whatever the equation names is added to them. Every structure has that same count, which stay whole on the slab but are arranged anew, and its energy is taken against the layer alone, as its own search arranged it, which needn't be the lowest way. What is added can squeeze the spectators into the rest of a small cell, which can cost more than on a wide face at this coverage. Only a metal atom that is added, bare or in a complex, may bond to spectators, and not if one of its ligands is their like. Any other bond to one counts as another species, and so as another step. Whether such a layer would form, or last at a process's temperature, isn't tested here.", "the_layer_alone_in_rev-vdW-DF2": {"copies_by_their_bonds": {"H to 2 Ru": 10, "H to 3 Ru": 5}}, "known_errors": ["Against 9 binding energies of H, O and small molecules on Ru, Rh and Ir, derived from measurements, the mean absolute error was 0.33 eV (29% of the mean size) in rev-vdW-DF2, 0.49 (43%) in r²SCAN+rVV10, 0.33 (29%) in optB88-vdW and 0.29 (25%) in RPBE. In rev-vdW-DF2, all of them were too strong. RPBE's error is mostly that of NH₃ and two alkanes, which it binds too weakly or not at all. In rev-vdW-DF2, 7 differences between them of over 0.2 eV (0.61 on average) were 25% off, and 100% had the right sign. So rev-vdW-DF2 missed our pass mark (0.2 eV and 25%, with differences under 50% off and 85% right in sign). Trends between faces are barely tested. No measured case had a halogen, a precursor or a large ligand, or was on Mo or a compound.", "That check is of clean faces. Among spectators only two values were checked, water's binding among O on Ru and CO's barrier to burning among O on Rh (with 0.44 of a layer, against the measured 0.5), and the mean absolute error was 0.18 eV (20% of the mean size) in rev-vdW-DF2, 0.33 (37%) in r²SCAN+rVV10, 0.18 (21%) in optB88-vdW and 0.27 (30%) in RPBE. These are too few for a pass.", "A lower arrangement may exist. A fragment that is no step's reactant has seldom had such a start.", "Of 161 random states and tops on covered faces, a search twice as long from another seed found one lower by over 0.1 eV for 29 (18%), by 1.12 eV at most, and only a higher one for 25. It found one for 1 of the 2 that had none.", "In 14 random cases with no spin in the narrower cells, VASP's r²SCAN+rVV10 gave the saddles' heights over their two ends within 0.008 eV of this program's on average (1.0% of their mean size), and 0.04 eV at worst."], "search": "The learned potential PET-MAD relaxed 66 starts, and then 32 changes to the lowest. Another learned potential relaxed the lowest again. DFT relaxed 4 of the proposed structures.", "reaction": "0.5 H2(g) → H*", "its_energy_eV": {"covered": {"rev-vdW-DF2": -0.48, "r²SCAN+rVV10": -0.56, "optB88-vdW": -0.42, "RPBE": -0.32, "range": "0.24 eV, 54% of their mean size (0.14 eV without RPBE)", "signs": "agree"}, "clean": {"rev-vdW-DF2": -0.64, "r²SCAN+rVV10": -0.76, "optB88-vdW": -0.61, "RPBE": -0.53}}, "rise_from_the_clean_face_eV": {"rev-vdW-DF2": 0.16, "r²SCAN+rVV10": 0.19, "optB88-vdW": 0.19, "RPBE": 0.21, "range": "0.05 eV, 27% of their mean size (0.03 eV without RPBE)", "signs": "agree"}, "in_rev-vdW-DF2": {"bonded": "H to 3 Ru", "bonded_on_the_clean_face": "H to 2 Ru", "bonds_to_the_slab_Å": {"H1–Ru(s)": [1.9, 1.9, 1.9]}, "bader_charge_e": -0.23, "work_function_eV": {"the_layer_alone": 5.58, "with_it": 5.57}, "wavenumbers_cm-1": "772 795 1102", "to_the_nearest_spectators_Å": ["H1–H(l) 2.71", "H1–H(l) 2.71", "H1–H(l) 3.47"], "structure_Å": "H1 0.00 0.00 -0.05; Ru(s) 1.01 0.55 -1.56; Ru(s) -1.63 0.66 -0.77; Ru(s) -0.34 -1.73 -0.77; H(l) 1.29 -2.38 -0.05; H(l) -1.29 2.38 -0.05; H(l) 3.30 0.26 0.99"}, "notes": ["Some of the clean face's values are from a cell of another width."], "run_times": ["a search for a fragment's layers with the learned potential PET-MAD (140 atoms): 1,670 s on 16 vCPUs (AMD EPYC).", "anneals by molecular dynamics, and relaxations with a learned potential, and not DFT (115 atoms): 128 s on one shared H100.", "relaxations with a learned potential, and not DFT, 2 runs (115 to 116 atoms): 1 to 2 s each on one shared H100.", "rev-vdW-DF2 relaxation of a slab in our DFT code, 8 runs (115 to 116 atoms): 93 to 295 s each on 16 vCPUs (AMD EPYC, Intel Xeon).", "rev-vdW-DF2 single point on a slab in our DFT code, with a search for lower electronic states, 4 runs (115 to 116 atoms): 84 to 1,141 s each on 16 vCPUs (Intel Xeon).", "a search for a fragment's poses with the learned potential PET-MAD (101 atoms): 103 s on 16 vCPUs (AMD EPYC).", "a search for a fragment's poses among spectators with the learned potential PET-MAD (116 atoms): 287 s on 16 vCPUs (Intel Xeon).", "r²SCAN+rVV10 single point on a slab in our DFT code, with a search for lower electronic states, 2 runs (115 to 116 atoms): 310 to 424 s each on 16 vCPUs (AMD EPYC, Intel Xeon).", "optB88-vdW single point on a slab in our DFT code, with a search for lower electronic states, 2 runs (115 to 116 atoms): 83 to 102 s each on 16 vCPUs (Intel Xeon).", "RPBE single point on a slab in our DFT code, with a search for lower electronic states, 2 runs (115 to 116 atoms): 39 to 63 s each on 16 vCPUs (AMD EPYC, Intel Xeon).", "rev-vdW-DF2 force constants of an adsorbate by finite differences in our DFT code (116 atoms): 238 s on 16 vCPUs (Intel Xeon)."]}